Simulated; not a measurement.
{"formula": "Mg2Sn", "space_group": "Fm-3m", "property": "point defect", "of": {"defect": "Al on Mg's site"}, "method": {"name": "r²SCAN supercell at one k-point, searched from several starting structures in PBEsol, corrected for its size, and set against HSE06's band edges", "program": "VASP 6.6.1, with our DFT code for the band edges and the permittivity, and pydefect 0.10.1 for the correction"}, "notes": ["Charges from +1 to −1 were calculated, in a supercell of 48 atoms whose images lie 11.7 Å apart. There, at one mean-value k-point, away from Γ, VASP relaxed ten defect structures with PBEsol, and then, with r²SCAN, the best at each charge that the defect held. A relaxation stops, often at its first step in the second functional, once it is predicted to gain under 4 meV more in the first or 8 meV in the second, and that gain is counted. One that runs out of steps may have up to 50 meV left. The size correction (after Kumagai and Oba) uses a static permittivity of 22.", "Aligned by the mean electrostatic potential, HSE06's valence-band top lies 0.12 eV below r²SCAN's, and its conduction-band bottom 0.10 eV below r²SCAN's, whose gap is 0.17 eV with the supercell's settings. Unless it is said below, a deep level stays put while those edges move, so its depth changes by that edge's shift.", "Only the nearest neighbours are listed, so longer bonds may be left out.", "The values leave out spin–orbit coupling.", "The remaining notes are on the crystal's structure and ground state.", "With spin–orbit coupling a gap in r²SCAN is usually too narrow, so it needn't be nearer the real one than the gap without."], "caution": "Some of these results are doubtful; see the notes after them.", "values": {"host_band_gap_eV": 0.2, "stable_charges": [1, 0], "transition_levels": [{"charges": "+1/0", "above_valence_band_eV": 0.19, "below_conduction_band_eV": 0.01, "kind": "shallow donor"}], "formation_energy_with_fermi_level_at_valence_band_top_eV": {"+1": 0.59, "0": 0.78}, "formation_energy_with_fermi_level_in_mid_gap_eV": 0.68, "growth_for_these_energies": {"favours_the_defect": "most", "chemical_potentials_from_elements_at_0_K_eV": {"Al": 0.0, "Mg": -0.39}, "in_equilibrium_with": ["elemental Al", "elemental Sn"]}}, "structure": {"cell": {"a": 6.76}, "sites": [["Mg", "8c", 0.25, 0.25, 0.25], ["Sn", "4a", 0, 0, 0]], "relaxed_in": "r²SCAN", "starting_structure": "a measured one from the Crystallography Open Database"}, "ground_state": {"method": "r²SCAN", "program": "our DFT code", "energy_above_hull_meV_per_atom": 0, "magnetic_order": "none"}, "notes_on_the_results": {"notes": ["The level (+1/0) is shallow: no deeper state of its electron was found by a search that began in PBEsol, and a hydrogen-like model with a calculated band mass of 0.24 free-electron masses binds it by under 0.01 eV.", "At a charge of +1, it has 4 Sn at 2.84 Å and 6 Mg at 3.41 Å, where Mg had 4 Sn at 2.93 Å and 6 Mg at 3.38 Å.", "At a charge of −1 the extra electrons spread widely from each of the search's usual starting structures that settled in PBEsol, whose conduction band lies too low. So four distorted starting structures were relaxed again at a k-point where that band lies 0.54 eV higher. None gave a settled structure with those electrons localised in the gap. A DX centre isn't ruled out.", "The remaining notes are on the crystal's structure and ground state.", "In r²SCAN, a gap as narrow as this crystal's is often half the real one, or less."], "on_the_method": {"known_error": "Twenty donors' levels were 0.15 eV from measured ones on average, but the seven deeper than 0.1 eV were 0.4 off and the worst 1.4; formation energies were 0.5 eV off for Schottky and Frenkel pairs, nearly all in halides, and a like calculation of neutral oxygen vacancies was 0.8 eV off."}}, "run_times": {"this_property": ["Our DFT code, r²SCAN single point (3 atoms, 5×5×5 k-mesh): 3 s on 4 vCPUs (Intel Xeon 6975P-C).", "Our DFT code, HSE06 single point with band energies (3 atoms, 6×6×6 k-mesh, bands at 2 k-points): 15 s on 16 vCPUs (Intel Xeon).", "Our DFT code, r²SCAN single point with band energies (3 atoms, 6×6×6 k-mesh, bands at 4 k-points): 3 s on 4 vCPUs (AMD EPYC).", "Our DFT code, r²SCAN DFPT Γ-point phonons, permittivity and Born charges with their ground state (3 atoms, 6×6×6 k-mesh, 9×9×9 k-mesh for the density and further k-points of its own for the field's response): 38 s on 4 vCPUs (AMD EPYC).", "pydefect, finite-size charge corrections, 9 runs: 2 to 3 s each on 4 vCPUs (AMD EPYC), summing to 22 s.", "Its runs, timed or not, include those on the perfect crystal, and any on an element, but not those behind its hull of competing phases."]}}